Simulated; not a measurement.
{"formula": "K3Lu(PO4)2", "space_group": "P2_1/m", "property": "elastic stiffness", "method": {"name": "r²SCAN, from the stresses under strains of about 1% with the atoms relaxed, at 0 K", "program": "dft", "known_error": "In our tests of r²SCAN on semiconductors and insulators without moments, the bulk modulus was typically 6% from the measured one (167 crystals), and the shear modulus 4%, mostly too high (57)."}, "notes": ["The constants are the independent ones, in Voigt's notation, with x along a and y in the plane of a and b.", "The first three moduli are a polycrystal's, as Hill's means of Reuss's and Voigt's bounds, and they give the sound speeds and the Debye temperature. The hydrostatic bulk modulus is a single crystal's, in the limit of zero pressure. The minimum conductivity is Cahill's estimate of what vibrations alone would carry in the same solid fully disordered, at high temperature, and isn't the crystal's.", "An elastically stable crystal can still have unstable vibrations.", "The remaining notes are on the crystal's structure and ground state.", "The gap in r²SCAN is typically 20 to 30% too narrow, by our tests."], "structure": {"cell": {"a": 7.679, "b": 5.605, "c": 9.391, "beta": 92.07}, "sites": [["K", "2e", 0.0012, 0.25, 0.2048], ["K", "2e", 0.2801, 0.25, 0.9223], ["K", "2e", 0.8128, 0.25, 0.5775], ["Lu", "2e", 0.5246, 0.25, 0.2657], ["P", "2e", 0.2825, 0.25, 0.571], ["P", "2e", 0.7275, 0.25, 0.9021], ["O", "2e", 0.1232, 0.25, 0.4705], ["O", "2e", 0.4482, 0.25, 0.4835], ["O", "2e", 0.6645, 0.25, 0.0571], ["O", "2e", 0.9257, 0.25, 0.8994], ["O", "4f", 0.2828, 0.0262, 0.6693], ["O", "4f", 0.3454, 0.5241, 0.1749]], "relaxed_in": "r²SCAN", "starting_structure": "a calculated one from the Materials Project"}, "values": {"bulk_modulus_GPa": 51.0, "shear_modulus_GPa": 34.7, "young_modulus_GPa": 84.9, "poisson_ratio": 0.22, "elastically_stable": true, "elastic_constants_GPa": {"C11": 65.6, "C12": 27.7, "C13": 18.9, "C22": 153, "C23": 32.5, "C33": 116, "C44": 44.0, "C55": 30.5, "C66": 28.0, "C15": -1.8, "C25": 11.2, "C35": -3.8, "C46": 13.0}, "density_g_per_cm3": 3.96, "hydrostatic_bulk_modulus_GPa": 47.3, "bulk_modulus_bounds_GPa": [47.3, 54.7], "shear_modulus_bounds_GPa": [32.0, 37.5], "universal_anisotropy_index": 1.0, "bulk_over_shear_modulus": 1.47, "young_moduli_along_x_y_z_GPa": [58.7, 130, 105], "linear_compressibilities_along_x_y_z_per_TPa": [12.3, 3.07, 5.78], "longitudinal_sound_speed_km_per_s": 4.95, "transverse_sound_speed_km_per_s": 2.96, "mean_sound_speed_km_per_s": 3.28, "debye_temperature_K": 401, "minimum_lattice_thermal_conductivity_W_per_m_K": 1.0}, "ground_state": {"method": "r²SCAN", "program": "dft", "energy_above_hull_meV_per_atom": 0, "magnetic_order": "none"}, "run_times": {"this_property": ["r²SCAN relaxation in a fixed cell for the elastic constants, 9 runs (28 atoms, 48 k-points): from 14 s (2 steps) to 36 s (6 steps) on 16 vCPUs (AMD EPYC), summing to 4.1 min."]}}